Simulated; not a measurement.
{"formula": "Ba3V2Se3S4", "space_group": "P6_3", "property": "infrared spectrum", "method": {"name": "r²SCAN+rVV10, from the harmonic vibrations at Γ and the Born charges, with those charges from Berry phases, and with the electronic permittivity in PBEsol+U (U = 2.4 eV on V)", "program": "dft", "known_error": "In our tests of r²SCAN on 200 measured infrared and Raman lines of 41 crystals, half of the frequencies were within 1.6% and nine in ten within 7%, soft ones worst, but no intensity was compared with a measurement; none of those tests was on a magnet."}, "notes": ["By symmetry, the optical modes are 12E2, seen in Raman spectra alone; 11A + 11E1, seen in both Raman and infrared spectra; and 12B, seen in neither.", "Only a few kinds of bond are examined in naming a mode's motion, so it may also stretch others.", "The magnetic order has less symmetry than the atoms, and the modes are averaged over its domains, so any splitting that it causes is left out.", "The lines are at their harmonic, transverse frequencies. Stability away from Γ wasn't calculated. Intensities are areas, averaged over directions and for a mole of the formula as it's written. A relative one has the largest as 100, and is null where symmetry forbids the line. Brackets give the direction of the field that is absorbed. Only the main shares of the kinetic energy are given.", "The remaining notes are on the crystal's structure and ground state.", "r²SCAN+rVV10 can choose the wrong magnetic order, or give one to a crystal that really has none."], "caution": "The crystal's structure or ground state is in some doubt; see the notes after the results.", "values": {"infrared_active_lines": 22, "strongest_line_cm-1": null}, "structure": {"cell": {"a": 11.228, "c": 5.971}, "sites": [["Ba", "6c", 0.1482, 0.3643, 0], ["V", "2a", 0, 0, 0.2316], ["V", "2b", "1/3", "2/3", 0.5388], ["Se", "6c", 0.112, 0.577, 0.6578], ["S", "2b", "1/3", "2/3", 0.1836], ["S", "6c", 0.0808, 0.2015, 0.481]], "relaxed_in": "r²SCAN+rVV10", "starting_structure": "a guess, made by putting other elements into another crystal's structure, and relaxing or resizing it with learned potentials"}, "ground_state": {"method": "r²SCAN+rVV10", "program": "dft", "energy_above_hull_meV_per_atom": 0, "magnetic_order": "ferromagnetic", "kind_of_order_is_decided_in_this_method": false}, "notes_on_the_results": {"notes": ["HSE06 gave no electronic permittivity. The electrons, or their response, did not reach self-consistency. So PBEsol stood in for HSE06, with a U of 2.4 eV on V. In our tests PBEsol+U's value was 8 to 34% above HSE06's in seven magnets, and 81% in one with a narrow gap, so it doesn't compare well with another crystal's in HSE06. In r²SCAN+rVV10 the gap is only 0.27 eV, under the 0.3 eV that we ask of an infrared spectrum. So the spectrum's numbers are only as calculated, and none but the number of lines counts as a value.", "The Born charges, as means over directions and each element's atoms, are 2.82 for Ba, 2.72 for V, −1.80 for Se and −2.12 for S. A line's dipole needn't follow from the mean Born charges, since their principal values run from 2.08 to 3.77 for Ba, from 1.73 to 4.22 for V, from −3.48 to −0.88 for Se and from −3.51 to −0.93 for S.", "The remaining notes are on the crystal's structure and ground state.", "The magnetic order is undecided, since the lowest states are too close to rank with confidence.", "A distortion to a lower symmetry shifts atoms by up to 0.02 Å, which is averaged out in the structure that is given.", "Calculated moments can open a gap as narrow as this crystal's in one that is really a metal, as r²SCAN's do in TaSe₂, though a real gap may also be wider."]}, "run_times": {"this_property": ["r²SCAN+rVV10 finite-difference Γ-point phonons with their ground state (24 atoms, 64 k-points, spin-polarised): 1.8 h on 16 vCPUs (Intel Xeon).", "r²SCAN+rVV10 single point with Berry-phase polarisation, 73 runs (24 atoms, 112 k-points, spin-polarised): 1.7 to 9.4 min each on 16 vCPUs, summing to 6.2 h.", "HSE06 single point (24 atoms, 12 k-points, spin-polarised): 4.6 min on 16 vCPUs (Intel Xeon).", "HSE06 DFPT permittivity and Born charges with their ground state, stopped by an error, 2 runs (24 atoms, 12 k-points, spin-polarised): 23 to 47 min each on 32 vCPUs.", "PBEsol+U single point, 3 runs (24 atoms, spin-polarised): from 29 s (12 k-points, light settings) to 94 s (16 k-points) on 4 vCPUs (Intel Xeon), summing to 2.7 min.", "PBEsol+U single point, 2 runs (24 atoms, spin-polarised): 29 s (16 k-points) and 82 s (64 k-points) on 16 vCPUs (Intel Xeon).", "PBEsol+U search for the lowest filling of the orbitals (24 atoms, 9 k-points, spin-polarised, light settings): 8.6 min on 16 vCPUs (Intel Xeon).", "PBEsol+U search for the lowest filling of the orbitals (24 atoms, 9 k-points, spin-polarised, light settings): 87 s on 4 vCPUs (Intel Xeon).", "PBEsol+U single point with band energies, 3 runs (24 atoms, 64 k-points, spin-polarised): from 73 s (bands at 15 k-points) to 9.4 min (bands at 140 k-points) on 16 vCPUs (Intel Xeon), summing to 15 min.", "PBEsol+U DFPT permittivity and Born charges with their ground state (24 atoms, 48 k-points, spin-polarised): 59 min on 32 vCPUs (Intel Xeon).", "Together these used 205 vCPU-hours."]}}